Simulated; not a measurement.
{"formula": "La3MnInS7", "space_group": "P6_3", "property": "altermagnetism and spin splitting", "method": {"name": "r²SCAN", "program": "dft", "known_error": "Its classing of a given order agreed with a second analysis for all 137 antiferromagnets in our tests, and r²SCAN overstated the largest splitting by 40% in the one metal that we set against photoemission (Yang et al., arXiv:2405.12575)."}, "notes": ["These values belong to the calculated collinear order, which may well not be the real one, and another order would have others.", "A mean splitting is over a k-mesh with points where symmetry allows no splitting, which in our tests made it typically 5% too low, and can hide most of a small one.", "The remaining notes are on the crystal's structure and ground state.", "r²SCAN can choose the wrong magnetic order, or give one to a crystal that really has none."], "caution": "Some of these results are doubtful; see the notes after them.", "values": {"is_altermagnet": true, "largest_spin_moment_within_a_sphere_μB": 4.26, "wave_type": "g", "mean_splitting_in_the_top_1_eV_of_filled_states_eV": 0.012, "mean_splitting_in_the_bottom_1_eV_of_empty_states_eV": 0.006, "largest_splitting_in_those_filled_states_eV": 0.058, "is_clearly_below_other_sorts_of_order": false, "best_other_order_less_best_altermagnet_meV_per_magnetic_atom": 0.0}, "structure": {"cell": {"a": 10.237, "c": 6.33}, "sites": [["La", "6c", 0.1473, 0.375, 0], ["Mn", "2a", 0, 0, 0.3006], ["In", "2b", "1/3", "2/3", 0.4268], ["S", "2b", "1/3", "2/3", 0.8064], ["S", "6c", 0.0846, 0.5711, 0.2591], ["S", "6c", 0.095, 0.2321, 0.5672]], "relaxed_in": "r²SCAN", "starting_structure": "a guess, made by putting other elements into another crystal's structure, and relaxing or resizing it with learned potentials"}, "ground_state": {"method": "r²SCAN", "program": "dft", "energy_above_hull_meV_per_atom": 0, "magnetic_order": "antiferromagnetic"}, "notes_on_the_results": {"notes": ["In the calculated order, spins are opposed in all of the Mn–Mn pairs at 3.17 Å. The real crystal's pattern can be another.", "It is an altermagnet, of g-wave type. No translation or inversion takes one spin's atoms to the other's, but a sixfold screw rotation does. So the two spins' bands are split, with a sign that changes across four surfaces through Γ. Of the orders that were searched, the best that isn't an altermagnet lies within 0.5 meV per Mn of it, which is too close to rank. That compares the best order of each sort on the structure and k-points of the search's rougher runs, and so leaves out what each gains by relaxing. The two oppose about the same shares of the near pairs of spins, so a list of orders by those shares may show them as one. An order that alternates from cell to cell is no altermagnet. For each of the 3 distinct ways to double the cell, the one that is most like this order was also run, with no atom moved from this order's own relaxed structure. The lowest of those, which alternates across the (100) planes, lies within 0.5 meV per Mn of it, which is too close to rank. The energy that is given for the best other order counts the lowest of the doubled cells too.", "The splittings leave out spin–orbit coupling, and are between each band and the same band of the other spin at its k-point. The largest splitting found in the top 1 eV of the filled states is 0.058 eV, between −0.08 and −0.03 eV from the valence top, at a point near k = (0.25, 0.08, 0.38). Bands are paired in order of energy, which understates a splitting where they cross. Here k is in the reciprocal axes of the conventional cell.", "The remaining notes are on the crystal's structure and ground state.", "Without a U, the gap in r²SCAN of a compound with moments on an open d shell can be several times too narrow."]}, "run_times": {"this_property": ["r²SCAN single point, 3 runs (48 atoms, 48 k-points, spin-polarised): 45 s to 1.7 min each on 16 vCPUs (AMD EPYC), summing to 4.2 min."]}}